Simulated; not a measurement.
{"formula": "CaSe", "space_group": "Fm-3m", "property": "the optical frequencies, with the atoms that move in each", "method": {"name": "lattice dynamics at Γ, starting from the crystal as relaxed in RPBE", "program": "our DFT code", "run_in": "RPBE", "as_run": ["Our DFT code calculated the vibrations at Γ by perturbation theory in RPBE, for the relaxed crystal."], "in_general": "The harmonic frequencies at the zone centre of the primitive cell are calculated in the ground state's own method and magnetic order, for a metal or an insulator. They leave out the longitudinal shift, anharmonicity and the rest of the zone, so they can't show that a crystal is stable. Against 15 or more crystals' measurements, r²SCAN's and HSE06's highest frequency was typically 2 or 3% off, more if soft. Our DFT code gives the force constants, or VASP the forces on displaced atoms, from which our own scripts take them. The scripts impose the crystal's symmetry and the acoustic sum rule, and find the modes."}, "notes": ["Our DFT code calculated the vibrations at Γ by perturbation theory in RPBE, for the relaxed crystal."], "structure": {"cell": {"a": 6.04}, "sites": [["Ca", "4a", 0, 0, 0], ["Se", "4b", 0.5, 0.5, 0.5]], "relaxed_in": "RPBE", "starting_structure": "a measured one from the Crystallography Open Database"}, "values": {"lowest_optical_vibration_at_Γ_in_cm⁻¹": 156, "highest_vibration_at_Γ_without_the_longitudinal_shift_in_cm⁻¹": 156}, "notes_on_the_results": {"notes": ["Optical vibrations at Γ in cm⁻¹: 156 (×3). Its kinetic energy is 66% Ca and 34% Se. In a polar crystal these are the transverse frequencies.", "Each element's frequency in cm⁻¹, if one of its atoms moved in every primitive cell, all in step, with the other atoms held, as a root mean square over sites and directions: Ca 127 and Se 91. The root mean square of all the frequencies at Γ, with the three acoustic ones as zero, is 111 cm⁻¹."]}, "run_times": {"this_calculation": ["Our DFT code, RPBE DFPT Γ-point phonons with their ground state (2 atoms, 6×6×6 k-mesh): 4 s on 4 vCPUs (Intel Xeon)."]}}